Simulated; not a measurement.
{"formula": "LaYCu", "space_group": "I4mm", "property": "relaxed structure and formation energy", "method": {"name": "r²SCAN", "program": "dft", "known_error": "On alloys and other crystals with few anions or none in our tests, it missed measured formation enthalpies by 0.05 eV per atom and volumes by 1.5% on average. Its competing phases and elements may have used any of our builds. Put on one zero, their energies agreed within 0.13 meV per atom in nine of ten, but about one magnetic run in fifty ended in another state."}, "notes": ["A learned potential took the relaxation's first steps, and DFT finished it. No distortion of lower symmetry was looked for, except any that an order of spins or orbitals brings, so the crystal may be unstable against one.", "The hull is built from a list of measured and predicted phases of these elements, in the same method. Most of those were relaxed by a learned potential and then loosely by DFT, which in a few left the potential's cell as it was.", "In our tests the cohesive energies of 22 transition metals missed by 0.4 eV per atom on average, and a compound carries its elements' errors in proportion.", "The states at the Fermi level are averaged over about 0.1 eV.", "The formation energy is relative to double hcp La, hcp Y (ferromagnetic in r²SCAN, unlike the real metal; the moments lower that metal by about 40 meV per Y atom) and fcc Cu.", "Our list of phases has no other structure of this formula, so none was compared."], "values": {"formation_energy_eV_per_atom": -0.081, "energy_above_hull_meV_per_atom": 80, "cohesive_energy_eV_per_atom": 4.06, "band_gap_eV": 0.0, "states_at_fermi_level_per_eV_per_atom": 1.04, "unenhanced_sommerfeld_coefficient_mJ_per_K2_per_mol_of_atoms": 2.45, "density_g_per_cm3": 5.9, "volume_Å3_per_atom": 27.34, "magnetic_order": "none", "dimensions_of_bonding": 3, "is_polar": true, "nearest_neighbours_Å": {"Y–Cu": 2.92, "La–Cu": 3.2}, "neighbours": {"La": "4 Cu at 3.20 Å, 5 Y (1 at 3.44 and 4 at 3.93 Å) and 4 La at 3.57 Å", "Y": "4 Cu at 2.92 Å, 5 La (1 at 3.44 and 4 at 3.93 Å) and 4 Y at 3.57 Å", "Cu": "4 Y at 2.92 Å and 4 La at 3.20 Å"}, "shortest_distances_of_other_pairs_Å": {"Cu–Cu": 3.57}, "lowest_mixture_of_other_formulas": [{"formula": "YCu", "space_group": "Pnma", "share_of_atoms": 0.667, "formation_energy_eV_per_atom": -0.242, "structure_is_from": "the Materials Project"}, {"formula": "La", "share_of_atoms": 0.333}], "energy_above_that_mixture_meV_per_atom": 80}, "structure": {"cell": {"a": 3.566, "c": 12.899}, "sites": [["La", "2a", 0, 0, 0], ["Y", "2a", 0, 0, 0.2665], ["Cu", "2a", 0, 0, 0.6529]], "relaxed_in": "r²SCAN", "before_relaxation": {"source": "a calculated one from the Alexandria database", "space_group": "I4mm", "cell": {"a": 3.59, "c": 12.642}, "sites": [["La", "2a", 0, 0, 0], ["Y", "2a", 0, 0, 0.2752], ["Cu", "2a", 0, 0, 0.6562]]}}, "notes_on_the_results": {"notes": ["No lower state came from starting with parallel or opposed spins. The first, coarse run had moments, which died in the relaxation."]}, "run_times": {"relaxation_and_ground_state": ["The learned potential PET-MAD, first guess at the structure, which DFT may not use (3 atoms): 15 s on 4 vCPUs (Intel Xeon).", "r²SCAN single point, 15 runs: from 6 s (3 atoms, 400 k-points, light settings) to 2.3 min (6 atoms, 288 k-points, spin-polarised, light settings) on 4 vCPUs (AMD EPYC), summing to 5.7 min.", "r²SCAN relaxation, 2 runs (3 atoms, 512 k-points, spin-polarised, 6 steps): 40 s each on 4 vCPUs (AMD EPYC).", "r²SCAN relaxation (3 atoms, 2,700 k-points, 4 steps): 13 s on 16 vCPUs (AMD EPYC).", "r²SCAN single point with band energies (3 atoms, 512 k-points, bands at 255 k-points): 17 s on 4 vCPUs (AMD EPYC).", "Together these used 34 vCPU-minutes."]}}